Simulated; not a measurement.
{"formula": "CaGaIrO6", "space_group": "P-31c", "property": "lattice thermal conductivity", "of": {"temperature_K": 600}, "method": {"name": "the phonons' Boltzmann equation with three-phonon, four-phonon and isotope scattering but none by electrons or spins, and wave-like tunnelling between branches, on forces from r²SCAN", "program": "The DFT code, phono3py 4.13 and FourPhonon 1.3, with our own scripts for the force constants", "known_error": "In our test on six metals, against the lattice's part in published calculations that have the electrons' scattering, three came within 15% and three were about 2 to 4 times too high, and four carbides and nitrides that we checked for their high values were 4 to 9 times too high."}, "notes": ["The crystal is taken as perfectly ordered, and any mixing of its elements on one kind of site, as in a solid solution, would usually lower the conductivity, and greatly if their masses differ widely.", "The conductivity is a mean over directions, for the perfect lattice as it is at 0 K, whether or not that survives to this temperature.", "The force constants were fitted to the forces in 40 randomly displaced supercells, without the long-range forces of Born charges, which need a gap.", "In r²SCAN the crystal has no gap, or one of under 0.1 eV. Heat that electrons carry, which is most of a good metal's, is left out, and so is their scattering of phonons. In our test, InAs, InSb and black phosphorus, whose calculated gaps are under 0.1 eV, came within 13% of their measured conductivities. Cu, TiC and θ-TaN came within 15% of the lattice's part in published calculations that have that scattering, but W was 4 times as high. Al was about 2 to 3.5 times as high as published even without it. TiN, HfN, TaC and NbC, which were checked for their high values, were 4 to 9 times as high as published lattice parts.", "The strongest bonds set the cubic forces' share, which says little of a loosely held atom.", "The carriers' medians are weighted by the heat that each mode carries, and that of the free path needn't be the product of the other two. These medians follow whichever modes still carry the heat, so more scattering can raise them.", "Branches are counted from the lowest at each wavevector.", "The phonons' mesh has 405 wavevectors, and a listed mode's share of the heat is that of all its equivalent wavevectors together. The modes nearest Γ also stand for the longer waves that the mesh misses, so their shares, and those of the lowest frequencies, depend on the mesh.", "Tunnelling between branches is in the conductivity, and is left out of the shares of the heat and of the medians.", "The heat capacity and the diffusivity too are the vibrations' alone.", "The supercells' electrons are smeared by 0.2 eV, which weakens any anomaly that comes from the Fermi surface.", "Wavevectors q are in the reciprocal axes of the conventional cell.", "The values leave out spin–orbit coupling.", "The remaining notes are on the crystal's structure and ground state.", "Without a U, r²SCAN can turn an insulating oxide or halide with moments into a metal.", "The magnetic orders were compared without spin–orbit coupling, which is strong on Ir, and can change which is lowest.", "r²SCAN can give a metal moments that are too large, or that the real one lacks, and can choose the wrong order."], "caution": "Some of these results are doubtful; see the notes after them.", "values": {"conductivity_W_per_m_K": 2.2, "conductivity_by_axis_W_per_m_K": {"a": 2.6, "b": 2.6, "c": 1.6}, "isotopically_pure_conductivity_W_per_m_K": 2.2, "conductivity_in_100_nm_grains_W_per_m_K": 1.9, "conductivity_by_axis_within_one_100_nm_grain_W_per_m_K": {"a": 2.2, "b": 2.2, "c": 1.3}, "frequency_below_which_heat_is_carried_in_100_nm_grains_cm-1": {"50%": 60, "90%": 181}, "percent_of_heat_by_the_lowest_three_branches_in_100_nm_grains": 58, "lattice_thermal_diffusivity_mm2_per_s": 0.73, "isochoric_heat_capacity_MJ_per_m3_K": 3.07, "heat_carriers": {"median_free_path_nm": 11, "median_speed_km_per_s": 2.6, "median_lifetime_ps": 4.0, "percent_of_heat_capacity_that_carries_half_the_heat": 0.72}, "frequency_below_which_heat_is_carried_cm-1": {"50%": 57, "90%": 154}, "percent_of_heat_by_frequency_cm-1": {"0 to 50": 31, "50 to 100": 51, "100 to 150": 8, "150 to 200": 3, "200 to 250": 2, "250 to 300": 1, "over 300": 5}, "percent_of_heat_by_branch": {"1": 18, "2": 20, "3": 26, "4": 5, "5": 7, "6": 7, "7 to 54": 18}, "modes_that_carry_the_most_heat": [{"branch": 3, "at": "q = (1/9, 0, 0)", "equivalent_wavevectors": 6, "frequency_cm-1": 51, "speed_km_per_s": 5.8, "lifetime_ps": 10, "percent_of_heat": 10.6}, {"branch": 3, "at": "q = (1/9, 0, 1/5)", "equivalent_wavevectors": 12, "frequency_cm-1": 57, "speed_km_per_s": 5.2, "lifetime_ps": 5.1, "percent_of_heat": 6.8}, {"branch": 2, "at": "q = (1/9, 0, 1/5)", "equivalent_wavevectors": 12, "frequency_cm-1": 30, "speed_km_per_s": 3.2, "lifetime_ps": 11, "percent_of_heat": 5.6}, {"branch": 1, "at": "q = (1/9, 0, 1/5)", "equivalent_wavevectors": 12, "frequency_cm-1": 28, "speed_km_per_s": 2.6, "lifetime_ps": 15, "percent_of_heat": 5.0}, {"branch": 2, "at": "q = (1/9, 0, 0)", "equivalent_wavevectors": 6, "frequency_cm-1": 28, "speed_km_per_s": 3.3, "lifetime_ps": 9.8, "percent_of_heat": 3.3}, {"branch": 3, "at": "q = (0, 0, 1/5)", "equivalent_wavevectors": 2, "frequency_cm-1": 29, "speed_km_per_s": 4.1, "lifetime_ps": 21, "percent_of_heat": 2.9}, {"branch": 1, "at": "q = (1/9, 0, 0)", "equivalent_wavevectors": 6, "frequency_cm-1": 19, "speed_km_per_s": 2.1, "lifetime_ps": 17, "percent_of_heat": 2.3}, {"branch": 5, "at": "q = (1/9, 0, 2/5)", "equivalent_wavevectors": 12, "frequency_cm-1": 69, "speed_km_per_s": 3.8, "lifetime_ps": 3.3, "percent_of_heat": 1.8}], "heat_capacity_weighted_anharmonic_linewidth_percent_of_frequency": 7.2, "cubic_forces_at_classical_thermal_displacements_percent_of_harmonic": 24, "four_phonon_percent_of_heat_carrying_phonons_scattering": 9, "tunnelling_percent_of_conductivity": 21}, "structure": {"cell": {"a": 5.109, "c": 9.971}, "sites": [["Ca", "2b", 0, 0, 0], ["Ga", "2c", "1/3", "2/3", 0.25], ["Ir", "2d", "2/3", "1/3", 0.25], ["O", "12i", 0.0109, 0.373, 0.6447]], "relaxed_in": "r²SCAN", "starting_structure": "a calculated one from the Alexandria database"}, "ground_state": {"method": "r²SCAN", "program": "dft", "energy_above_hull_meV_per_atom": 85, "magnetic_order": "antiferromagnetic"}, "notes_on_the_results": {"notes": ["The forces are those of the antiferromagnetic state that was calculated, at 0 K. Its spins then have less symmetry than the crystal, so the fit averages the force constants over their domains, and misses the harmonic forces by 3.1%. Heat that the spins carry is left out, and so is their scattering of phonons. That scattering would lower the lattice's part, above all where the spins are disordered.", "The conductivity would be 8% higher without four-phonon scattering, and unchanged in the relaxation-time approximation.", "Our own correction for the longest sound waves, which phono3py's mesh samples poorly, gives 12% of the conductivity.", "The grains' walls are taken to scatter every phonon. The conductivity in grains includes 0.48 W/(m K) of tunnelling, which was calculated again with the walls' scattering added to the modes' widths. The values by axis within one grain include tunnelling.", "Tunnelling isn't calculated again for the mean values without four-phonon scattering and with one isotope of each element, but is held at 0.48 W/(m K).", "By the fitted force constants, the lowest optical mode at Γ is 67 cm⁻¹, moving the atoms mostly perpendicular to c, with 54% of its kinetic energy on Ir, 25% on O and 20% on Ga; and the lowest mode of the waves that double the cell, at A, is 44 cm⁻¹, moving the atoms mostly perpendicular to c, with 50% of its kinetic energy on Ir, 25% on O and 19% on Ga. A mode can be low because its atoms are heavy, so these shares needn't show which atom is held most loosely.", "At 600 K its phonons are strongly damped. Heat then also shifts their frequencies, which is left out, and can change the value by a third or more.", "A separate calculation of its harmonic spectrum, by frozen waves, found no imaginary mode at its own wavevectors.", "The remaining notes are on the crystal's structure and ground state.", "In its magnetic order, a distortion strains the crystal by up to 0.6% and shifts atoms by up to 0.03 Å, which is averaged out in the structure that is given."]}, "run_times": {"this_property": ["Drawing of randomly displaced supercells: 2 s on 4 vCPUs (AMD EPYC).", "r²SCAN single point, 44 runs (spin-polarised): from 62 s (108 atoms, 18 k-points) to 28 min (180 atoms, 32 k-points) on 16 vCPUs, summing to 5.0 h.", "phono3py and FourPhonon, phonon Boltzmann transport with three-phonon scattering and randomly sampled four-phonon processes, after a fit of force constants to given forces (18 atoms, 405 three-phonon q-points): 3.3 min on 16 vCPUs (AMD EPYC).", "Together these used 82 vCPU-hours."]}}